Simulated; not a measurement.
{"formula": "NpOCl2", "space_group": "Immm", "property": "relaxed structure and formation energy", "method": {"name": "r²SCAN+rVV10", "program": "dft", "known_error": "On compounds of Pa to Cm in our tests, with or without rVV10, it missed over 50 measured formation enthalpies by 0.07 to 0.08 eV per atom and 147 volumes by 2.2% on average."}, "notes": ["The values with spin–orbit coupling rest on a further run, with no atom moved and the spins started along c. All the others leave it out. With Pa to Cm we haven't tested the coupling's effect on the formation energy against measurement, and it can differ much between functionals and between programs.", "The hull is built from a list of measured and predicted phases of these elements, in the same method. Most of those were relaxed by a learned potential and then loosely by DFT, which in a few left the potential's cell as it was.", "In our tests the cohesive energies of Th to Cm missed by up to 1 eV per atom.", "The formation energy is relative to α-Np, O₂ molecules and Cl₂ molecules.", "A partly filled 5f shell has several states in r²SCAN, and a calculation can end in one that is up to 0.1 eV per atom above the lowest, with another gap and another ranking of the magnetic orders. An order of the 5f electrons can distort a crystal far more here than it really does: in our tests it strained a cubic one by 3.5%.", "The moments on neptunium are the spins alone, without the orbital moment, which opposes the spin and is usually as large or larger. The real moments on neptunium, and their order, may be quite different, or they may vanish.", "Neptunium has no stable isotope, so this crystal is radioactive.", "Its gap is called direct or indirect in the zone of the magnetic cell, which is twice as large as the crystal's primitive cell and folds its bands. r²SCAN puts the filled 5f levels of neptunium too high and the empty ones too low, so the real gap may be much wider than r²SCAN's, as it was by 1.5 to 2 eV in our tests of three dioxides.", "With spin–orbit coupling a gap in r²SCAN+rVV10 is usually too narrow, so it needn't be nearer the real one than the gap without.", "r²SCAN+rVV10 can choose the wrong magnetic order, or give one to a crystal that really has none."], "caution": "Some of these results are doubtful; see the notes after them.", "values": {"formation_energy_eV_per_atom": -2.708, "energy_above_hull_meV_per_atom": 70, "cohesive_energy_eV_per_atom": 5.3, "band_gap_eV": 1.42, "gap_is_direct": false, "least_direct_gap_eV": 1.52, "density_g_per_cm3": 5.65, "volume_Å3_per_atom": 23.8, "magnetic_order": "antiferromagnetic", "kind_of_order_is_decided_in_this_method": false, "net_moment_μB_per_formula_unit": 0.0, "formation_energy_with_spin_orbit_eV_per_atom": -2.703, "band_gap_with_spin_orbit_eV": 1.23, "dimensions_of_bonding": 2, "is_polar": false, "nearest_neighbours_Å": {"Np–O": 2.06, "Np–Cl": 2.74}, "neighbours": {"Np": "2 O at 2.06 Å (180° apart) and 4 Cl at 2.74 Å [NpO₂Cl₄ octahedron, angles 79 to 101°]", "O": "2 Np at 2.06 Å (180° apart)", "Cl": "2 Np at 2.74 Å (101° apart)"}, "lowest_mixture_of_other_formulas": [{"formula": "NpCl4", "space_group": "I4_1/a", "share_of_atoms": 0.625, "formation_energy_eV_per_atom": -2.186, "structure_is_by_analogy": true}, {"formula": "NpO2", "space_group": "Fm-3m", "share_of_atoms": 0.375, "formation_energy_eV_per_atom": -3.705, "structure_is_from": "the Materials Project"}], "energy_above_that_mixture_meV_per_atom": 48}, "measured": ["Measured on NpOCl2 (Pbam): formation enthalpy -245.8 kcal/mol, or -2.665 eV/atom (298 K).", "Measured on NpOCl2 (Pbam): formation enthalpy -245.8 kcal/mol (298 K)."], "structure": {"cell": {"a": 4.12, "b": 4.237, "c": 10.906}, "sites": [["Np", "2a", 0, 0, 0], ["O", "2b", 0, 0.5, 0.5], ["Cl", "4j", 0.5, 0, 0.3408]], "relaxed_in": "r²SCAN+rVV10", "before_relaxation": {"source": "a calculated one from the Open Quantum Materials Database", "space_group": "C2/m", "cell": {"a": 12.716, "b": 4.195, "c": 4.199, "beta": 108.41}, "sites": [["Np", "2a", 0, 0, 0], ["O", "2b", 0, 0.5, 0], ["Cl", "4i", 0.1471, 0, 0.6405]]}}, "notes_on_the_results": {"notes": ["DFT reaches this structure both by itself and after a learned potential has taken the relaxation's first steps. No distortion of lower symmetry was looked for, except any that an order of spins or orbitals brings, so the crystal may be unstable against one.", "The crystal's relaxation began in space group C2/m with 4 atoms in the primitive cell, and ended within 0.03 Å of the higher symmetry of space group Immm.", "Through its 2 O and 4 Cl, Np shares edges with 2 Np, and corners with 2 Np (Np–O–Np 180°).", "The strongest bonds, judged by their lengths, form layers, and the shortest contact between those is Cl–Cl at 3.56 Å.", "The crystal lies 70 meV per atom above another structure of this formula, one built by analogy with a form of PaOCl₂, in space group Pbam. That structure has a formation energy of −2.778 eV per atom and 21.9 Å³ per atom, and is listed with 48 atoms in its primitive cell. On its own mesh of k-points, that structure's gap is 1.2 eV in r²SCAN+rVV10 (a full calculation may find another magnetic order, and a gap that differs by about 1 eV).", "The NpCl₄ in the mixture lies 5 meV per atom below a measured form, which is in space group I4_1/amd (COD 4031207).", "Its orders lie further apart than couplings of spins could put them, mostly by their fillings of the 5f orbitals, so the order is in doubt."]}, "run_times": {"relaxation_and_ground_state": ["The learned potential PET-OMat, first guess at the structure, which DFT may not use (4 atoms): 8 s on 4 vCPUs (Intel Xeon).", "r²SCAN+rVV10 single point, 18 runs: from 8 s (4 atoms, 120 k-points, light settings) to 2.0 min (4 atoms, 96 k-points, spin-polarised) on 4 vCPUs (AMD EPYC), summing to 12 min.", "r²SCAN+rVV10 single point, 2 runs (8 atoms, spin-polarised, light settings): 43 s (120 k-points) and 1.7 min (128 k-points) on 16 vCPUs (AMD EPYC).", "r²SCAN+rVV10 relaxation, 6 runs (spin-polarised): from 26 s (4 atoms, 392 k-points, 2 steps) to 3.4 min (8 atoms, 60 k-points, 12 steps) on 16 vCPUs, summing to 10 min.", "r²SCAN+rVV10 relaxation, 3 runs (4 atoms, spin-polarised): from 41 s (120 k-points, 2 steps) to 1.9 min (96 k-points, 7 steps) on 4 vCPUs (AMD EPYC), summing to 3.4 min.", "r²SCAN+rVV10 single point with band energies, 2 runs (8 atoms, 216 k-points, spin-polarised): 80 s (bands at 76 k-points) and 93 s (bands at 218 k-points) on 16 vCPUs (AMD EPYC).", "r²SCAN+rVV10 single point with band energies (8 atoms, 40 k-points, bands at 13 k-points, spin-polarised): 2.8 min on 4 vCPUs (AMD EPYC).", "r²SCAN+rVV10+SOC single point with band energies, 2 runs (8 atoms, 40 k-points): 2.9 min (bands at 13 k-points) and 6.0 min (with a search for the band edges over many further k-points) on 16 vCPUs (AMD EPYC).", "Together these used 7.7 vCPU-hours."]}}